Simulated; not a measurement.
{"series": "The ions of TiMe₂₋ₙFₙ, in the gas", "what_changes": "the number of Me ligands that F replaces, n", "about": "These values are gathered from the members' own records, and the series may have further members that aren't given here. A pair of members is compared in the methods that have both. The methods disagree on it if two put it in opposite orders, each by more than any stated margin, and it's otherwise too close to tell if one is within that margin. Signs are counted likewise. A percentage is null where the mean size is within the margin. Agreement between methods doesn't show that they're right.", "quantities": [{"quantity": "the vertical ionisation energy, in eV", "methods_and_checks": ["Single points in PySCF, in a triple-zeta basis with diffuse functions (quadruple zeta for CCSD(T)), on ωB97X-D3(BJ) structures, with a shared spin–orbit shift and, unless the value is vertical, zero-point energy. A member may never have been made. The check that follows covers only the members that are marked as within it. On 24 measured vertical ionisation energies of transition metals' compounds (d⁰ and d¹⁰ halides and oxides, metallocenes and two carbonyls), ωB97M-V is off by a mean of 0.22 eV (2.3%), which passes the limit of 5% that was set beforehand, as do its trends."], "members": [{"member": "TiMe2", "ωB97M-V": 6.82, "PBE0-D3(BJ)": 6.84, "r²SCAN-D4": 6.86, "B2GP-PLYP-D3(BJ)": 6.86, "CCSD(T)": 6.88}, {"member": "TiMeF", "ωB97M-V": 7.39, "PBE0-D3(BJ)": 7.43, "r²SCAN-D4": 7.41, "B2GP-PLYP-D3(BJ)": 7.44, "CCSD(T)": 7.45}, {"member": "TiF2", "note": "It's within the check.", "ωB97M-V": 8.05, "PBE0-D3(BJ)": 8.13, "r²SCAN-D4": 8.08, "B2GP-PLYP-D3(BJ)": 8.08, "CCSD(T)": 8.08}], "agreement": {"margin": 0.05, "all methods": {"on_each_member's_sign": {"agree": 3, "disagree": 0}, "on_each_pair's_order": {"agree": 3, "disagree": 0}}, "PBE0-D3(BJ) against ωB97M-V": {"on_each_member's_sign": {"agree": 3, "disagree": 0}, "on_each_pair's_order": {"agree": 3, "disagree": 0}, "mean_difference": 0.0467, "mean_absolute_difference_as_percent_of_the_mean_size": 0.6, "mean_absolute_difference_in_changes_between_members_as_percent_of_their_mean_size": 4.9}, "r²SCAN-D4 against ωB97M-V": {"on_each_member's_sign": {"agree": 3, "disagree": 0}, "on_each_pair's_order": {"agree": 3, "disagree": 0}, "mean_difference": 0.03, "mean_absolute_difference_as_percent_of_the_mean_size": 0.4, "mean_absolute_difference_in_changes_between_members_as_percent_of_their_mean_size": 1.6}, "B2GP-PLYP-D3(BJ) against ωB97M-V": {"on_each_member's_sign": {"agree": 3, "disagree": 0}, "on_each_pair's_order": {"agree": 3, "disagree": 0}, "mean_difference": 0.04, "mean_absolute_difference_as_percent_of_the_mean_size": 0.5, "mean_absolute_difference_in_changes_between_members_as_percent_of_their_mean_size": 1.6}, "CCSD(T) against ωB97M-V": {"on_each_member's_sign": {"agree": 3, "disagree": 0}, "on_each_pair's_order": {"agree": 3, "disagree": 0}, "mean_difference": 0.05, "mean_absolute_difference_as_percent_of_the_mean_size": 0.7, "mean_absolute_difference_in_changes_between_members_as_percent_of_their_mean_size": 2.4}}}, {"quantity": "the adiabatic ionisation energy, in eV", "methods_and_checks": ["Single points in PySCF, in a triple-zeta basis with diffuse functions (quadruple zeta for CCSD(T)), on ωB97X-D3(BJ) structures, with a shared spin–orbit shift and, unless the value is vertical, zero-point energy. A member may never have been made. Each ion has the lowest form that any start reached. Other isomers weren't searched for, and may lie lower. The check that follows covers only the members that are marked as within it. On 23 measured adiabatic ionisation energies of transition metals' compounds (small oxides, carbonyls, Cp compounds and three monofluorides), ωB97M-V is off by a mean of 0.22 eV (2.9%), which passes the limit of 5% that was set beforehand, as do its trends."], "members": [{"member": "TiMe2", "ωB97M-V": 6.66, "PBE0-D3(BJ)": 6.68, "r²SCAN-D4": 6.7, "B2GP-PLYP-D3(BJ)": 6.7, "CCSD(T)": 6.72}, {"member": "TiMeF", "ωB97M-V": 7.19, "PBE0-D3(BJ)": 7.21, "r²SCAN-D4": 7.21, "B2GP-PLYP-D3(BJ)": 7.24, "CCSD(T)": 7.25}, {"member": "TiF2", "ωB97M-V": 7.85, "PBE0-D3(BJ)": 7.89, "r²SCAN-D4": 7.87, "B2GP-PLYP-D3(BJ)": 7.89, "CCSD(T)": 7.88}], "agreement": {"margin": 0.05, "all methods": {"on_each_member's_sign": {"agree": 3, "disagree": 0}, "on_each_pair's_order": {"agree": 3, "disagree": 0}}, "PBE0-D3(BJ) against ωB97M-V": {"on_each_member's_sign": {"agree": 3, "disagree": 0}, "on_each_pair's_order": {"agree": 3, "disagree": 0}, "mean_difference": 0.0267, "mean_absolute_difference_as_percent_of_the_mean_size": 0.4, "mean_absolute_difference_in_changes_between_members_as_percent_of_their_mean_size": 1.7}, "r²SCAN-D4 against ωB97M-V": {"on_each_member's_sign": {"agree": 3, "disagree": 0}, "on_each_pair's_order": {"agree": 3, "disagree": 0}, "mean_difference": 0.0267, "mean_absolute_difference_as_percent_of_the_mean_size": 0.4, "mean_absolute_difference_in_changes_between_members_as_percent_of_their_mean_size": 1.7}, "B2GP-PLYP-D3(BJ) against ωB97M-V": {"on_each_member's_sign": {"agree": 3, "disagree": 0}, "on_each_pair's_order": {"agree": 3, "disagree": 0}, "mean_difference": 0.0433, "mean_absolute_difference_as_percent_of_the_mean_size": 0.6, "mean_absolute_difference_in_changes_between_members_as_percent_of_their_mean_size": 0.8}, "CCSD(T) against ωB97M-V": {"on_each_member's_sign": {"agree": 3, "disagree": 0}, "on_each_pair's_order": {"agree": 3, "disagree": 0}, "mean_difference": 0.05, "mean_absolute_difference_as_percent_of_the_mean_size": 0.7, "mean_absolute_difference_in_changes_between_members_as_percent_of_their_mean_size": 2.5}}}, {"quantity": "the adiabatic electron affinity, in eV", "methods_and_checks": ["Single points in PySCF, in a triple-zeta basis with diffuse functions (quadruple zeta for CCSD(T)), on ωB97X-D3(BJ) structures, with a shared spin–orbit shift and, unless the value is vertical, zero-point energy. A member may never have been made. Each ion has the lowest form that any start reached. Other isomers weren't searched for, and may lie lower. The check that follows covers only the members that are marked as within it. On 36 measured adiabatic electron affinities of transition metals' compounds (mostly oxides and carbonyls, with only two halides), ωB97M-V is off by a mean of 0.20 eV (9.8%), which passes the limit of 12% that was set beforehand, as do its trends."], "members": [{"member": "TiMe2", "note": "In ωB97M-V, TiMe2⁻ is a mixture of spins (⟨S²⟩ is 1.05, against 0.75 for a pure doublet), and no energy is corrected for that.", "ωB97M-V": 0.52, "PBE0-D3(BJ)": 0.46, "r²SCAN-D4": 0.45, "B2GP-PLYP-D3(BJ)": 0.41, "CCSD(T)": 0.64}, {"member": "TiMeF", "note": "In the reference determinant of CCSD(T), TiMeF⁻ is a mixture of spins (⟨S²⟩ is 1.22, against 0.75 for a pure doublet), which makes CCSD(T) and B2GP-PLYP-D3(BJ) less sure.", "ωB97M-V": 0.73, "PBE0-D3(BJ)": 0.63, "r²SCAN-D4": 0.62, "B2GP-PLYP-D3(BJ)": 0.58, "CCSD(T)": 0.82}, {"member": "TiF2", "ωB97M-V": 1.07, "PBE0-D3(BJ)": 0.84, "r²SCAN-D4": 0.83, "B2GP-PLYP-D3(BJ)": 0.99, "CCSD(T)": 1.1}], "agreement": {"margin": 0.05, "all methods": {"on_each_member's_sign": {"agree": 3, "disagree": 0}, "on_each_pair's_order": {"agree": 3, "disagree": 0}}, "PBE0-D3(BJ) against ωB97M-V": {"on_each_member's_sign": {"agree": 3, "disagree": 0}, "on_each_pair's_order": {"agree": 3, "disagree": 0}, "mean_difference": -0.13, "mean_absolute_difference_as_percent_of_the_mean_size": 16.8, "mean_absolute_difference_in_changes_between_members_as_percent_of_their_mean_size": 30.9}, "r²SCAN-D4 against ωB97M-V": {"on_each_member's_sign": {"agree": 3, "disagree": 0}, "on_each_pair's_order": {"agree": 3, "disagree": 0}, "mean_difference": -0.14, "mean_absolute_difference_as_percent_of_the_mean_size": 18.1, "mean_absolute_difference_in_changes_between_members_as_percent_of_their_mean_size": 30.9}, "B2GP-PLYP-D3(BJ) against ωB97M-V": {"on_each_member's_sign": {"agree": 3, "disagree": 0}, "on_each_pair's_order": {"agree": 3, "disagree": 0}, "mean_difference": -0.113, "mean_absolute_difference_as_percent_of_the_mean_size": 14.7, "mean_absolute_difference_in_changes_between_members_as_percent_of_their_mean_size": 12.7}, "CCSD(T) against ωB97M-V": {"on_each_member's_sign": {"agree": 3, "disagree": 0}, "on_each_pair's_order": {"agree": 3, "disagree": 0}, "mean_difference": 0.08, "mean_absolute_difference_as_percent_of_the_mean_size": 10.3, "mean_absolute_difference_in_changes_between_members_as_percent_of_their_mean_size": 16.4}}}, {"quantity": "the peak of the total cross section for ionisation by electrons, in Å²", "methods_and_checks": ["The binary-encounter-Bethe (BEB) model, on PySCF's Hartree–Fock orbitals with its threshold moved to DFT's ionisation energy, or on G₀W₀'s levels from ωB97X-D3(BJ). Both have core potentials beyond Ne. On 1 measured peak cross section of a transition metal's compound, BEB on Hartree–Fock's levels is off by 0.30 Å² (2.0%), but that is too few to judge."], "members": [{"member": "TiMe2", "BEB on Hartree–Fock's levels": 10.8, "BEB on G₀W₀'s levels": 12.1}, {"member": "TiMeF", "BEB on Hartree–Fock's levels": 7.77, "BEB on G₀W₀'s levels": 8.93}, {"member": "TiF2", "BEB on Hartree–Fock's levels": 5.23, "BEB on G₀W₀'s levels": 6.34}], "agreement": {"BEB on G₀W₀'s levels against BEB on Hartree–Fock's levels": {"on_each_member's_sign": {"agree": 3, "disagree": 0}, "on_each_pair's_order": {"agree": 3, "disagree": 0}, "mean_difference": 1.19, "mean_absolute_difference_as_percent_of_the_mean_size": 15.0, "mean_absolute_difference_in_changes_between_members_as_percent_of_their_mean_size": 3.4}}}, {"quantity": "the mean static electronic polarisability, in Å³", "methods_and_checks": ["ωB97M-V without its VV10 term, in PySCF, with all electrons in x2c-TZVPPall and diffuse functions. The polarisability is the electronic part alone, from the dipole in small static fields. The check that follows covers only the members that are marked as within it. On 16 measured polarisabilities (of hydrides, halides, three metallocenes and OsO4), ωB97M-V is off by a mean of 0.31 Å³ (3.6%), which passes the limit of 6% that was set beforehand, as do its trends."], "members": [{"member": "TiMe2", "ωB97M-V": 12.8}, {"member": "TiMeF", "ωB97M-V": 10.2}, {"member": "TiF2", "ωB97M-V": 7.92}]}]}